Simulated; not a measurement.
{"reaction": "[Co(H₂O)₆]²⁺ + C₁₀H₈N₂ ⇌ [Co(C₁₀H₈N₂)(H₂O)₄]²⁺ + 2 H₂O", "what": "Binding of C₁₀H₈N₂, to give Co(II) with 1 × 2,2′-bipyridine, at a net charge of +2", "ligand": {"name": "2,2′-bipyridine", "as_a_neutral_molecule": "C₁₀H₈N₂", "SMILES_without_its_movable_protons,_and_with_its_donors_numbered": "[n:1]1ccccc1-c1cccc[n:2]1"}, "about": "An equilibrium in water at 25 °C and infinite dilution, of the sort that decides what wet etches, cleans and polishes dissolve and keep in solution. A complex here has one central atom, and is given in its lowest form found, with whatever number of bound waters that has. Ions and ligands are crossed to fill series, so many of these species would really precipitate, polymerise or react further, or form too slowly to be seen, and none of that is considered.", "series": ["Binding of C₁₀H₈N₂, to give M(II) with 1 × 2,2′-bipyridine, at a net charge of +2", "Binding of L, with a charge of 0, to give Co(II) with 1 × L, at a net charge of +2", "Binding of C₁₀H₈N₂, to give Co(II) with n × 2,2′-bipyridine, at a net charge of +2"], "method": {"solvent": "There are two models of the water, both inside a continuum. The fuller one gives each solute 12 explicit outer waters, beyond any that are bound to its centre. The other has no outer waters. The continuum has no hydrogen bonds, and hydrates small or highly charged ions too weakly, so without outer waters a reaction that neutralises charge is often too favourable by many powers of ten.", "structures": "The learned potential OrbMol-v2, with a cheap continuum and corrections from DFT, searched the number of bound waters, the donors, the protons' places, the shape and the conformation. The lowest forms were then relaxed in B3LYP-D4 by PySCF, in C-PCM water with SMD's radii, with def2-SVP on H to F, def2-TZVP on heavier atoms (less the main groups' f functions), and diffuse functions on N, chalcogens and halogens. They were ranked by their free energy in ωB97M-V, the main method, less 8 kJ/mol for each bound water, which is our estimate of its gain from outer waters. The lowest was given outer waters, as were any close second and any likely form with one or two more bound waters, which may last only among outer ones. The lowest of those was then taken, by that method and the potential's vibrations, or by DFT's own where those were in doubt. It's used in every method. The model with no outer waters uses the form from which that cluster was begun, which needn't be its own lowest. Except under its clusters, a species is described below as it is with no outer waters.", "outer_waters": "The learned potential searched about 250 arrangements of the outer waters on that form, and B3LYP-D4 relaxed the whole of the likeliest cluster in which the solute keeps its protons and ligands. Its vibrations are from one-sided differences of DFT's forces, less the potential's estimate of their anharmonic error. A solute X has the chemical potential of X(H₂O)₁₂, less that of (H₂O)₁₂ at a twelfth of the liquid's concentration. One minimum so stands for the liquid's many arrangements. Bound waters may come off as it relaxes, which leaves more than 12 outer ones, and those further ones are subtracted at water's own chemical potential. The solute's conformation isn't searched again among the waters, so it may keep an inner hydrogen bond that they would really open. A free ligand, or an ion with only water's ligands, usually has the mean of two or three independent searches. Any CCSD(T) value with outer waters is ωB97M-V's, plus what CCSD(T) changes in the reaction without them, in which each proton is for this counted as H₃O⁺ less H₂O. There is none if a species has another form among the waters.", "free_energies": "All methods share the terms for nuclear motion: a rigid rotor with B3LYP-D4's unscaled harmonic vibrations, from differences of its forces, with Grimme's free-rotor entropy for modes under about 100 cm⁻¹. Small imaginary wavenumbers, which waters' nearly free turns often give, count as real. The terms include the spin's multiplicity and the symmetry number, which for a complex and its clusters is that of its donors on the nearest ideal polyhedron, halved if it's chiral and its ligand isn't. A linear complex has the whole molecule's, if that is larger. Other forms, conformers and orbital degeneracy aren't counted. Solutes are at 1 mol/L, and water is the pure liquid.", "energies": "Final energies are single points by PySCF, in the def2-TZVPD basis with density fitting, in SMD's continuum of water at 25 °C, with SMD18's radii for Br and I and at least 2 Å for each metal. Elements past Kr have def2's scalar-relativistic core potentials, and there is no other relativity, no spin–orbit coupling and no counterpoise correction. The second continuum is C-PCM, with 1.2 times the van der Waals radii (1.32 Å for H, and at least 2.4 Å for metals) and no surface tensions. The values in a vacuum are on the same structures. There most ions with two or more negative charges don't bind their last electrons, which only the basis holds in. Open shells are unrestricted. Several fillings of the centre's open shell were tried where its levels lie close.", "water": "With outer waters, a water molecule's chemical potential is the step from (H₂O)₁₂ to (H₂O)₁₃, by the means of about 16 searches of each. Without them, it's that of one molecule in the continuum, at 55.34 mol/L.", "properties": "Charges, spins and Wiberg's bond orders are of ωB97M-V's orbitals in SMD, in intrinsic atomic orbitals that are built on the free atoms' Hartree–Fock orbitals. The frontier levels are that calculation's too, where the lowest empty one is often a diffuse state, and the dipole is about the centre of mass.", "tests": "Of 464 species that were searched again with twice the starts, 13 came out over 14 kJ/mol lower with outer waters, which is 2.5 powers of ten in a constant, and 13 as much higher. The largest fall was 25 kJ/mol. Of 925 searches of outer waters on ions that had several, 1 ended over 25 kJ/mol above their middle one, or the lower of two. Such a stray is left out, but wouldn't be noticed in a complex with a ligand, which nearly always has only one. In 189 reactions with no outer waters, ωB97M-V/def2-QZVPPD was 2.9 kJ/mol from the main method on average (4.2% of their free energies' mean size). In 189 reactions with no outer waters, ωB97M-V by Psi4 was 0.9 kJ/mol from the main method on average (1.3% of their free energies' mean size).", "runs": "The runs below include those on rival forms, whose warnings needn't apply to the forms that are used."}, "results": [{"model": "with 12 outer waters", "equation": "[Co(H₂O)₆]²⁺ + C₁₀H₈N₂ ⇌ [Co(C₁₀H₈N₂)(H₂O)₄]²⁺ + 2 H₂O", "known_error": "Against 553 binding constants that were measured, or follow from measured constants, ωB97M-V's values with 12 outer waters were 2.5 powers of ten off on average (50% of their mean size), with a mean error of +1.8. The other methods' average misses were: PBE0-D3(BJ) 3.3, r²SCAN-D4 2.9, CCSD(T) 2.5 (on 131). Between like-charged cases that differ only in the ion or the ligand, the 2741 changes were off by 67% of their measured mean size, and 92% of the 1754 of a power of ten or more had the right sign. Within one oxidation state, the 2708 changes were off by 67% of their measured mean size, and 92% of the 1736 of a power of ten or more had the right sign. The check of ωB97M-V, whose marks were 2 powers of ten, 50% and 85%, was missed. For the 172 with a ligand that we class, like this one, as binding by two donors, the mean error was +2.3, with a standard deviation of 1.8. For the 78 with this case's charges, the mean error was +2.4, with a standard deviation of 1.8. For the 52 with this ion, the mean error was +2.8, with a standard deviation of 2.4. For the 3 with this ligand, the mean error was +3.6.", "scatter": "Independent searches of one solute's outer waters scatter by about 6 kJ/mol, which here is a standard deviation of about 1.3 in the value.", "log₁₀ K of binding": {"ωB97M-V": 10.7, "PBE0-D3(BJ)": 12.6, "r²SCAN-D4": 11.8}, "agreement": "The 3 methods agree in sign, and span 1.9, or 18% of ωB97M-V's value. They share the structures and the model of the water, whose errors aren't in that spread."}, {"model": "with no outer waters", "equation": "[Co(H₂O)₆]²⁺ + C₁₀H₈N₂ ⇌ [Co(C₁₀H₈N₂)(H₂O)₄]²⁺ + 2 H₂O", "known_error": "Against 553 binding constants that were measured, or follow from measured constants, ωB97M-V's values with no outer waters were 9.3 powers of ten off on average (185% of their mean size), with a mean error of +9.3. The other methods' average misses were: PBE0-D3(BJ) 10.0, r²SCAN-D4 10.1, LC-ωPBE-D3(BJ) 10.4, CCSD(T) 9.1 (on 188). Between like-charged cases that differ only in the ion or the ligand, the 2741 changes were off by 121% of their measured mean size, and 93% of the 1754 of a power of ten or more had the right sign. Within one oxidation state, the 2708 changes were off by 120% of their measured mean size, and 93% of the 1736 of a power of ten or more had the right sign. The check of ωB97M-V, whose marks were 2 powers of ten, 50% and 85%, was missed. For the 172 with a ligand that we class, like this one, as binding by two donors, the mean error was +9.8, with a standard deviation of 4.6. For the 78 with this case's charges, the mean error was +4.3, with a standard deviation of 3.5. For the 52 with this ion, the mean error was +7.8, with a standard deviation of 5.1. For the 3 with this ligand, the mean error was +4.7.", "log₁₀ K of binding": {"ωB97M-V": 9.9, "PBE0-D3(BJ)": 11.6, "r²SCAN-D4": 11.5, "LC-ωPBE-D3(BJ)": 12.7}, "agreement": "The 4 methods agree in sign, and span 2.8, or 28% of ωB97M-V's value. They share the structures and the model of the water, whose errors aren't in that spread.", "in_another_continuum": {"ωB97M-V in C-PCM": 11.3}}], "free_energy's_parts_kJ_per_mol": {"ωB97M-V energy in a vacuum": -207.1, "ωB97M-V SMD solvation": 152.8, "B3LYP-D4 nuclear motion, with spin and symmetry": -2.0, "total with no outer waters": -56.2, "ωB97M-V change to the model with outer waters": -4.8, "total with 12 outer waters": -61.0}, "species": [{"species": "[Co(H₂O)₆]²⁺", "spin": "quartet", "spins_tried": ["quartet"], "ωB97M-V_⟨S²⟩": 3.754, "coordination_number": 6, "shape": "octahedral", "bonds_to_the_centre": [{"donor": "H₂O", "B3LYP-D4_lengths_Å": [2.112, 2.113, 2.113, 2.126, 2.126, 2.126], "ωB97M-V_bond_orders": [0.16, 0.16, 0.16, 0.16, 0.16, 0.16]}], "ωB97M-V_charges_e": {"Co": 1.44, "H₂O, on average": 0.09}, "ωB97M-V_spin_on_the_centre": 2.8, "most_positive_proton": {"on": "O", "ωB97M-V_charge_e": 0.436, "B3LYP-D4_bond_length_Å": 0.971}, "ωB97M-V_levels_eV": {"highest filled": -10.672, "lowest empty": 0.311}, "ωB97M-V_dipole_D": 8.37, "ωB97M-V_SMD_solvation_energy_kJ_per_mol": -928.8, "B3LYP-D4_zero_point_energy_kJ_per_mol": 384.8, "B3LYP-D4_symmetric_stretch_of_the_bonds_to_the_centre_cm⁻¹": 346, "symmetry_number": 24, "searched": {"relaxations by the learned potential": 396, "constitutions ranked by DFT": 13, "forms that DFT began to relax": 12}, "other_forms": [{"form": "[Co(H₂O)₅]²⁺", "spin": "quartet", "shape": "trigonal bipyramidal", "donors": {"H₂O": 5}, "free_energy_above_it_with_no_outer_waters_kJ_per_mol": {"ωB97M-V": 27.5, "PBE0-D3(BJ)": 23.6, "r²SCAN-D4": 29.8, "LC-ωPBE-D3(BJ)": 21.7}}], "its_clusters_with_outer_waters": [{"hydrogen_bonds_given_to_the_outer_waters": 12, "hydrogen_bonds_taken_from_them": 6, "ωB97M-V_charge_on_them_e": 0.52, "B3LYP-D4_bonds_to_the_centre_Å": {"H₂O": [2.138, 2.142, 2.143, 2.153, 2.156, 2.156]}, "ωB97M-V_chemical_potential_less_that_with_no_outer_waters_kJ_per_mol": -12.3}, {"hydrogen_bonds_given_to_the_outer_waters": 12, "hydrogen_bonds_taken_from_them": 3, "ωB97M-V_charge_on_them_e": 0.63, "B3LYP-D4_bonds_to_the_centre_Å": {"H₂O": [2.072, 2.134, 2.137, 2.148, 2.15, 2.172]}, "ωB97M-V_chemical_potential_less_that_with_no_outer_waters_kJ_per_mol": -23.4}, {"hydrogen_bonds_given_to_the_outer_waters": 12, "hydrogen_bonds_taken_from_them": 4, "ωB97M-V_charge_on_them_e": 0.59, "B3LYP-D4_bonds_to_the_centre_Å": {"H₂O": [2.073, 2.13, 2.151, 2.156, 2.162, 2.167]}, "ωB97M-V_chemical_potential_less_that_with_no_outer_waters_kJ_per_mol": -14.9}]}, {"species": "C₁₀H₈N₂", "spin": "singlet", "ωB97M-V_most_negative_donor's_charge_e": -0.4, "ωB97M-V_levels_eV": {"highest filled": -8.95, "lowest empty": 0.47}, "ωB97M-V_dipole_D": 5.25, "ωB97M-V_SMD_solvation_energy_kJ_per_mol": -44.4, "B3LYP-D4_zero_point_energy_kJ_per_mol": 414.4, "symmetry_number": 2, "searched": {"relaxations by the learned potential": 176, "constitutions ranked by DFT": 1, "forms that DFT began to relax": 2}, "its_clusters_with_outer_waters": [{"hydrogen_bonds_given_to_the_outer_waters": 0, "hydrogen_bonds_taken_from_them": 2, "ωB97M-V_charge_on_them_e": -0.2, "ωB97M-V_chemical_potential_less_that_with_no_outer_waters_kJ_per_mol": 11.1}, {"hydrogen_bonds_given_to_the_outer_waters": 0, "hydrogen_bonds_taken_from_them": 2, "ωB97M-V_charge_on_them_e": -0.2, "ωB97M-V_chemical_potential_less_that_with_no_outer_waters_kJ_per_mol": 5.3}, {"hydrogen_bonds_given_to_the_outer_waters": 0, "hydrogen_bonds_taken_from_them": 2, "ωB97M-V_charge_on_them_e": -0.19, "ωB97M-V_chemical_potential_less_that_with_no_outer_waters_kJ_per_mol": 10.2}]}, {"species": "[Co(C₁₀H₈N₂)(H₂O)₄]²⁺", "spin": "quartet", "spins_tried": ["quartet"], "ωB97M-V_⟨S²⟩": 3.756, "coordination_number": 6, "shape": "octahedral", "opposite_each_other": ["H₂O and H₂O", "H₂O and ring N of C₁₀H₈N₂", "H₂O and ring N of C₁₀H₈N₂"], "bonds_to_the_centre": [{"donor": "ring N of C₁₀H₈N₂", "B3LYP-D4_lengths_Å": [2.101, 2.104], "ωB97M-V_bond_orders": [0.21, 0.21]}, {"donor": "H₂O", "B3LYP-D4_lengths_Å": [2.136, 2.142, 2.145, 2.166], "ωB97M-V_bond_orders": [0.15, 0.15, 0.15, 0.14]}], "ωB97M-V_charges_e": {"Co": 1.4, "C₁₀H₈N₂": 0.24, "H₂O, on average": 0.09}, "ωB97M-V_spin_on_the_centre": 2.78, "most_positive_proton": {"on": "O", "ωB97M-V_charge_e": 0.434, "B3LYP-D4_bond_length_Å": 0.971}, "ωB97M-V_levels_eV": {"highest filled": -9.276, "lowest empty": -0.304}, "ωB97M-V_dipole_D": 9.07, "ωB97M-V_SMD_solvation_energy_kJ_per_mol": -758.8, "B3LYP-D4_zero_point_energy_kJ_per_mol": 681.8, "symmetry_number": 2, "searched": {"relaxations by the learned potential": 220, "constitutions ranked by DFT": 11, "forms that DFT began to relax": 9}, "other_forms": [{"form": "[Co(C₁₀H₈N₂)(H₂O)₃]²⁺", "spin": "quartet", "shape": "trigonal bipyramidal", "donors": {"ring N of C₁₀H₈N₂": 2, "H₂O": 3}, "free_energy_above_it_with_no_outer_waters_kJ_per_mol": {"ωB97M-V": 12.5, "PBE0-D3(BJ)": 7.6, "r²SCAN-D4": 12.7, "LC-ωPBE-D3(BJ)": 6.2}}], "B3LYP-D4_harmonic_wavenumbers_cm⁻¹": "38 46 77 86 90 93 114 127 133 146 169 177 178 186 190 198 216 241 246 269 278 299 332 365 377 392 396 427 430 454 468 480 547 550 567 573 603 649 667 670 762 762 778 784 848 920 928 1003 1005 1040 1043 1045 1046 1060 1090 1094 1121 1139 1158 1173 1306 1322 1328 1347 1360 1459 1472 1508 1532 1579 1581 1585 1589 1622 1634 1651 1662 3206 3206 3216 3217 3226 3227 3232 3242 3752 3752 3753 3754 3827 3828 3831 3832", "B3LYP-D4_atoms_Å": "Co 0.000 0.000 0.000; N 1.465 1.075 1.060; C 2.769 1.089 0.760; C 3.693 1.830 1.495; C 3.231 2.578 2.579; C 1.872 2.564 2.890; C 1.004 1.796 2.105; C -0.458 1.715 2.346; C -1.103 2.389 3.389; C -2.484 2.252 3.532; C -3.188 1.448 2.635; C -2.477 0.808 1.621; N -1.152 0.939 1.485; H 3.079 0.489 -0.097; H 4.748 1.815 1.218; H 3.923 3.172 3.180; H 1.497 3.144 3.731; H -0.540 3.011 4.082; H -3.003 2.771 4.341; H -4.268 1.315 2.711; H -2.983 0.168 0.895; O -0.351 1.628 -1.352; O 0.343 -1.739 1.192; O -1.576 -1.080 -0.968; O 1.238 -0.937 -1.510; H -1.267 -1.575 -1.745; H 1.488 -0.355 -2.246; H -0.047 1.509 -2.266; H 0.717 -2.513 0.741; H -0.011 2.494 -1.074; H 2.075 -1.303 -1.181; H -2.326 -0.550 -1.282; H 0.878 -1.619 1.994", "its_clusters_with_outer_waters": [{"hydrogen_bonds_given_to_the_outer_waters": 8, "hydrogen_bonds_taken_from_them": 2, "ωB97M-V_charge_on_them_e": 0.4, "B3LYP-D4_bonds_to_the_centre_Å": {"ring N of C₁₀H₈N₂": [2.117, 2.123], "H₂O": [2.124, 2.137, 2.137, 2.173]}, "ωB97M-V_chemical_potential_less_that_with_no_outer_waters_kJ_per_mol": -30.8}], "the_first_cluster's_B3LYP-D4_atoms_Å": "Co 0.000 0.000 0.000; N 1.243 1.202 1.222; C 2.532 1.452 0.970; C 3.298 2.294 1.776; C 2.687 2.887 2.882; C 1.344 2.622 3.144; C 0.640 1.768 2.288; C -0.792 1.428 2.472; C -1.555 1.893 3.550; C -2.895 1.521 3.642; C -3.443 0.696 2.659; C -2.619 0.271 1.618; N -1.333 0.629 1.528; H 2.957 0.962 0.093; H 4.346 2.475 1.535; H 3.251 3.554 3.538; H 0.854 3.079 4.002; H -1.111 2.533 4.310; H -3.505 1.875 4.477; H -4.487 0.380 2.692; H -3.000 -0.383 0.834; O -0.534 1.691 -1.256; O 0.664 -1.732 1.061; O -1.481 -1.139 -1.011; O 1.511 -0.469 -1.436; H -1.277 -1.749 -1.764; H 1.302 -0.158 -2.345; H -0.112 1.594 -2.142; H 1.366 -2.248 0.603; H -0.266 2.571 -0.886; H 1.769 -1.416 -1.460; H -2.193 -0.545 -1.334; H 0.892 -1.619 2.021; O -0.158 -4.543 -1.227; H -0.685 -4.270 -0.448; H -0.514 -3.994 -1.962; O 0.797 -1.391 3.710; H -0.117 -1.755 3.817; H 1.367 -1.976 4.231; O -0.963 -0.772 -5.003; H -0.853 -0.886 -5.959; H -1.908 -0.507 -4.863; O 0.630 0.904 -3.612; H 1.220 1.413 -4.187; H 0.064 0.350 -4.209; O -1.759 -2.421 3.729; H -1.831 -2.740 2.800; H -2.410 -1.705 3.797; O 2.084 -3.080 -0.821; H 1.342 -3.718 -0.996; H 2.906 -3.591 -0.847; O -3.914 -2.828 -3.646; H -3.911 -1.866 -3.865; H -4.479 -2.907 -2.862; O -1.562 -3.289 1.043; H -0.721 -2.769 1.064; H -2.118 -2.748 0.457; O -3.096 0.963 -1.839; H -3.777 1.315 -1.248; H -2.258 1.437 -1.616; O -1.209 -2.824 -3.128; H -0.938 -2.213 -3.849; H -2.179 -2.948 -3.278; O -3.521 -0.162 -4.272; H -3.428 0.342 -3.426; H -4.122 0.354 -4.830; O 0.134 4.053 -0.110; H 1.006 4.020 0.316; H 0.184 4.814 -0.710"}], "run_times": ["a search by a learned potential (OrbMol-v2, with a cheap continuum), with single points by B3LYP-D4 in C-PCM water in PySCF, 4 runs (3 to 22 atoms): 18 to 353 s each on 8 vCPUs (AMD EPYC).", "relaxation of the likeliest forms by B3LYP-D4 in C-PCM water, in PySCF, 3 runs (20 to 22 atoms): 108 to 1,046 s each on 8 vCPUs (AMD EPYC, Intel Xeon).", "a search by a learned potential (OrbMol-v2, with a cheap continuum), with single points and forces by B3LYP-D4 in C-PCM water in PySCF (22 atoms): 264 s on 8 vCPUs (AMD EPYC).", "relaxation of the likeliest forms by B3LYP-D4 in C-PCM water, in PySCF (3 atoms): 17 s on 4 vCPUs (AMD EPYC).", "vibrations by B3LYP-D4 in C-PCM water, in PySCF (3 atoms): 5 s on 4 vCPUs (AMD EPYC).", "def2-TZVPD single points in PySCF, in four functionals in SMD water, and in ωB97M-V also in C-PCM and a vacuum, 7 runs (3 to 20 atoms): 11 to 558 s each on 4 vCPUs (AMD EPYC, Intel Xeon).", "vibrations by B3LYP-D4 in C-PCM water, in PySCF, 3 runs (16 to 20 atoms): 251 to 416 s each on 16 vCPUs (AMD EPYC, Intel Xeon).", "a search of outer waters by a learned potential (OrbMol-v2, with a cheap continuum), 7 runs (55 to 69 atoms): 835 to 2,096 s each on 32 vCPUs (AMD EPYC, Intel Xeon).", "relaxation with outer waters by B3LYP-D4 in C-PCM water, in PySCF, 6 runs (55 to 56 atoms): 706 to 1,806 s each on 16 vCPUs (AMD EPYC, Intel Xeon).", "vibrations with outer waters by B3LYP-D4 in C-PCM water, in PySCF, 22 runs (55 to 69 atoms): 1,474 to 4,496 s each on 32 vCPUs (AMD EPYC, Intel Xeon).", "def2-TZVPD single points in PySCF, in three functionals in SMD water, 3 runs (55 atoms): 1,372 to 1,709 s each on 16 vCPUs (AMD EPYC).", "def2-TZVPD single points in PySCF, in three functionals in SMD water, 3 runs (56 atoms): 689 to 783 s each on 32 vCPUs (AMD EPYC, Intel Xeon).", "a search by a learned potential (OrbMol-v2, with a cheap continuum), with single points and forces by B3LYP-D4 in C-PCM water in PySCF (36 atoms): 1,885 s on 16 vCPUs (AMD EPYC).", "relaxation of the likeliest forms by B3LYP-D4 in C-PCM water, in PySCF (36 atoms): 4,329 s on 16 vCPUs (AMD EPYC).", "def2-TZVPD single points in PySCF, in four functionals in SMD water, and in ωB97M-V also in C-PCM and a vacuum, 4 runs (30 to 33 atoms): 1,437 to 2,411 s each on 8 vCPUs (AMD EPYC, Intel Xeon).", "vibrations by B3LYP-D4 in C-PCM water, in PySCF, 2 runs (30 to 33 atoms): 1,135 to 1,691 s each on 32 vCPUs (AMD EPYC, Intel Xeon).", "relaxation with outer waters by B3LYP-D4 in C-PCM water, in PySCF (69 atoms): 2,868 s on 32 vCPUs (AMD EPYC).", "def2-TZVPD single points in PySCF, in three functionals in SMD water (69 atoms): 2,015 s on 60 vCPUs (AMD EPYC)."]}